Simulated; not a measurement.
{"formula": "CaGaTeO5", "space_group": "C2/c", "property": "orbital make-up of the electronic states", "method": {"name": "r²SCAN, with Löwdin's projections of the states", "program": "our DFT code", "known_error": "In our tests on 61 crystals, our DFT code and VASP agreed within 0.05 eV on a centre and 1 point on a share nine times in ten, but another choice of orbitals often changes a share by 10 to 60% of itself, and typically moves a centre by 0.1 eV, or by 0.3 for an early metal's d and 0.7 for a metal's p."}, "notes": ["Our DFT code projects the states on free atoms' orbitals, made orthogonal by Löwdin's method, and our own script averages over energy, so counts and shares are approximate.", "A shell's centre is the mean energy of the middle 80% of its filled states, over all its element's atoms, and its marks are the means around their 10% and 90% points. Its count includes its share of the bonds, so a formally empty shell has one too.", "What a shell has below the lowest energy that is counted, as in the 2s bands of N, O and F, is left out, so its count can be short.", "Energies are from the Fermi level, and states are counted down to −12 eV, or −17 for Ga 4s and Te 5s. A shell may have gaps between its marks, so its centre is a mean and needn't be a level. Weight in a distant band can pull a mark far out, and the centre too.", "Densities of states are of both spins, and are converged to about 5%, except beside narrow peaks and in dips. Those at the Fermi level are averaged over about 0.1 eV, so beside a steep edge they take in its tail.", "The rest of the states lies in shells that aren't named, such as most elements' outer s, or in no orbital, as between the atoms. Most metals' empty p shells aren't projected on, so their neighbours' counts and shares take in part of that weight.", "The empty d shell of Ca is projected on for the shares, and not for the counts.", "The d shell of Ca is wide enough to take in part of the neighbours' states, so its weight at the Fermi level can be too high.", "These states are calculated without spin–orbit coupling, which would split Te 5p."], "caution": "The crystal's structure or ground state is in some doubt; see the notes after the results.", "values": {"filled_shells": {"Ga 4s": {"electrons_per_atom": 0.5, "centre_eV": -7.94, "lower_mark_eV": -10.2, "upper_mark_eV": -5.0}, "Ga 4p": {"electrons_per_atom": 0.8, "centre_eV": -5.81, "lower_mark_eV": -7.7, "upper_mark_eV": -3.9}, "Te 5s": {"electrons_per_atom": 1.2, "centre_eV": -9.93, "lower_mark_eV": -13.7, "upper_mark_eV": -0.3}, "Te 5p": {"electrons_per_atom": 1.4, "centre_eV": -7.61, "lower_mark_eV": -9.1, "upper_mark_eV": -5.6}, "O 2p": {"electrons_per_atom": 5.0, "centre_eV": -4.76, "lower_mark_eV": -7.7, "upper_mark_eV": -3.4}}, "states_at_the_fermi_level_per_eV_per_atom": 0.11, "mean_states_per_eV_per_atom_in_ranges_from_the_fermi_level": {"−1.5 to 0 eV": 0.083, "−0.3 to 0 eV": 0.2, "0 to 0.3 eV": 0.11, "0 to 1.5 eV": 0.083}, "shares_at_the_fermi_level_percent": {"O 2p": 54, "Te 5s": 29, "Te 5p": 4, "Ga 4p": 3, "Ca 3d": 1, "Ga 4s": 1, "the rest": 8}, "states_at_the_fermi_level_per_eV_per_atom_of_its_element": {"Ca 3d": 0.013, "Ga 4s": 0.006, "Ga 4p": 0.026, "Te 5s": 0.25, "Te 5p": 0.031, "O 2p": 0.094}}, "structure": {"cell": {"a": 6.834, "b": 9.178, "c": 7.538, "beta": 114.71}, "sites": [["Ca", "4e", 0, 0.3336, 0.25], ["Ga", "4e", 0, 0.6843, 0.25], ["Te", "4a", 0, 0, 0], ["O", "4e", 0, 0.0746, 0.25], ["O", "8f", 0.1117, 0.2051, 0.61], ["O", "8f", 0.1857, 0.4485, 0.9227]], "relaxed_in": "r²SCAN", "starting_structure": "a calculated one from the Alexandria database"}, "ground_state": {"method": "r²SCAN", "program": "our DFT code", "energy_above_hull_meV_per_atom": 136, "magnetic_order": "none"}, "notes_on_the_results": {"notes": ["Within 1.5 eV of the Fermi level the density of states, per eV and atom and averaged over about 0.1 eV, is highest (0.25) at −0.25 eV. It stays above half of that from −0.47 to −0.08 eV. Unaveraged, it is under 0.002, as in a gap or a very light band, from about −2.88 to −1.38 eV.", "The remaining notes are on the crystal's structure and ground state.", "By the formula's charges, its Te has a partly filled s shell, so in the real crystal those ions may split into two valences and open a gap. In our tests BaBiO₃, SrBiO₃ and BiO₂ were metals with one Bi site, but had gaps in lower forms with two."]}, "run_times": {"this_property": ["Our DFT code, r²SCAN single point with density of states, 2 runs (16 atoms, 245 k-points, 1,690-point k-mesh for the density of states): 32 to 39 s each on 16 vCPUs (AMD EPYC).", "Of these, the runs added for the analysis of the shells (methods run: r²SCAN) used 8.5 vCPU-minutes.", "Of these, the runs added for the analysis of the Fermi level (methods run: r²SCAN) used 10 vCPU-minutes.", "A calculation may also rest on runs that weren't added for it."]}}